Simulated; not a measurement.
{"series": "CNC(CH3)NC* → CNC(CH2)NC* + H*, on the clean faces of conductors", "what_changes": "the face", "about": "These values are gathered from the members' own records, and the series may have further members that aren't given here. A pair of members is compared in the methods that have both. The methods disagree on it if two put it in opposite orders, each by more than any stated margin, and it's otherwise too close to tell if one is within that margin. Signs are counted likewise. A percentage is null where the mean size is within the margin. Agreement between methods doesn't show that they're right.", "quantities": [{"quantity": "the reaction's energy, in eV", "methods_and_checks": ["Plane-wave PAW DFT. rev-vdW-DF2 made the structures and vibrations, from starts that learned potentials proposed, and r²SCAN+rVV10, optB88-vdW and RPBE are single points on those structures. optB88-vdW is close kin to rev-vdW-DF2, so their agreement shows little, and RPBE has no dispersion, so it binds large fragments too weakly. A star marks what is adsorbed. Each fragment is alone in its cell on a clean face, where a film that grows is crowded and rough. Energies are electronic, with no zero-point energy unless they say so. Against 9 binding energies of H, O and small molecules on Ru, Rh and Ir, derived from measurements, the mean absolute error was 0.33 eV (29% of the mean size) in rev-vdW-DF2, 0.49 (43%) in r²SCAN+rVV10, 0.33 (29%) in optB88-vdW and 0.29 (25%) in RPBE. In rev-vdW-DF2, all of them were too strong. RPBE's error is mostly that of NH₃ and two alkanes, which it binds too weakly or not at all. In rev-vdW-DF2, 7 differences between them of over 0.2 eV (0.61 on average) were 25% off, and 100% had the right sign. So rev-vdW-DF2 missed our pass mark (0.2 eV and 25%, with differences under 50% off and 85% right in sign). Trends between faces are barely tested. No measured case had a halogen, a precursor or a large ligand, or was on Mo or a compound."], "members": [{"member": "Co(0001)", "rev-vdW-DF2": 0.61, "r²SCAN+rVV10": 0.6, "optB88-vdW": 0.64, "RPBE": 0.74}, {"member": "CoSi(100)", "rev-vdW-DF2": 0.23, "r²SCAN+rVV10": 0.24, "optB88-vdW": 0.21, "RPBE": 0.27}, {"member": "Ni(111)", "rev-vdW-DF2": 0.64, "r²SCAN+rVV10": 0.63, "optB88-vdW": 0.65, "RPBE": 0.76}, {"member": "Rh(111)", "rev-vdW-DF2": 0.76, "r²SCAN+rVV10": 0.77, "optB88-vdW": 0.79, "RPBE": 0.88}, {"member": "Ru(0001)", "rev-vdW-DF2": 0.04, "r²SCAN+rVV10": -0.16, "optB88-vdW": 0.24, "RPBE": 0.69}], "agreement": {"margin": 0.05, "all methods but RPBE": {"on_each_member's_sign": {"agree": 4, "disagree": 1}, "on_each_pair's_order": {"agree": 8, "disagree": 0, "too_close_to_tell": 2}}, "all methods": {"on_each_member's_sign": {"agree": 4, "disagree": 1}, "on_each_pair's_order": {"agree": 7, "disagree": 1, "too_close_to_tell": 2}}, "r²SCAN+rVV10 against rev-vdW-DF2": {"on_each_member's_sign": {"agree": 4, "disagree": 0, "too_close_to_tell": 1}, "on_each_pair's_order": {"agree": 9, "disagree": 0, "too_close_to_tell": 1}, "mean_difference": -0.04, "mean_absolute_difference_as_percent_of_the_mean_size": 10.5, "mean_absolute_difference_in_changes_between_members_as_percent_of_their_mean_size": 23.8}, "optB88-vdW against rev-vdW-DF2": {"on_each_member's_sign": {"agree": 4, "disagree": 0, "too_close_to_tell": 1}, "on_each_pair's_order": {"agree": 8, "disagree": 0, "too_close_to_tell": 2}, "mean_difference": 0.05, "mean_absolute_difference_as_percent_of_the_mean_size": 12.7, "mean_absolute_difference_in_changes_between_members_as_percent_of_their_mean_size": 24.9}, "RPBE against rev-vdW-DF2": {"on_each_member's_sign": {"agree": 4, "disagree": 0, "too_close_to_tell": 1}, "on_each_pair's_order": {"agree": 7, "disagree": 1, "too_close_to_tell": 2}, "mean_difference": 0.212, "mean_absolute_difference_as_percent_of_the_mean_size": 46.5, "mean_absolute_difference_in_changes_between_members_as_percent_of_their_mean_size": 66.5}}}, {"quantity": "the barrier, as the rise from the reactants to the highest of them, the top and the products, in eV", "methods_and_checks": ["Plane-wave PAW DFT. rev-vdW-DF2 made the structures and vibrations, from starts that learned potentials proposed, and r²SCAN+rVV10, optB88-vdW and RPBE are single points on those structures. optB88-vdW is close kin to rev-vdW-DF2, so their agreement shows little, and RPBE has no dispersion, so it binds large fragments too weakly. A star marks what is adsorbed. Each fragment is alone in its cell on a clean face, where a film that grows is crowded and rough. Energies are electronic, with no zero-point energy unless they say so. Against 15 barriers of small molecules on Ru, Rh, Ir and NiAl, derived from measurements (three are those of functionals that match molecular beams, one of them RPBE), the mean absolute error was 0.41 eV (46% of the mean size) in rev-vdW-DF2, 0.50 (55%) in r²SCAN+rVV10, 0.35 (39%) in optB88-vdW and 0.16 (18%) in RPBE. On average rev-vdW-DF2 put the 7 from the gas 0.56 eV (77%) too low, the 5 splittings on the surface 0.29 eV (31%) too low and the 3 recombinations 0.28 eV (22%) too high. In rev-vdW-DF2, 29 differences between them of over 0.2 eV (0.87 on average) were 58% off, and 86% had the right sign. So rev-vdW-DF2 missed our pass mark (0.2 eV and 25%, with differences under 50% off and 85% right in sign). RPBE met it. Trends between faces are barely tested. No measured case had a halogen, a precursor or a large ligand, or was on Mo or a silicide."], "members": [{"member": "Co(0001)", "rev-vdW-DF2": 1.38, "r²SCAN+rVV10": 1.53, "optB88-vdW": 1.55, "RPBE": 2.1}, {"member": "CoSi(100)", "rev-vdW-DF2": 0.98, "r²SCAN+rVV10": 1.03, "optB88-vdW": 1.08, "RPBE": 1.49}, {"member": "Ni(111)", "rev-vdW-DF2": 1.73, "r²SCAN+rVV10": 1.79, "optB88-vdW": 1.74, "RPBE": 2.08}, {"member": "Rh(111)", "rev-vdW-DF2": 1.54, "r²SCAN+rVV10": 1.51, "optB88-vdW": 1.58, "RPBE": 1.97}, {"member": "Ru(0001)", "rev-vdW-DF2": 0.83, "r²SCAN+rVV10": 0.68, "optB88-vdW": 1.04, "RPBE": 1.44}], "agreement": {"margin": 0.05, "all methods but RPBE": {"on_each_member's_sign": {"agree": 5, "disagree": 0}, "on_each_pair's_order": {"agree": 8, "disagree": 0, "too_close_to_tell": 2}}, "all methods": {"on_each_member's_sign": {"agree": 5, "disagree": 0}, "on_each_pair's_order": {"agree": 7, "disagree": 1, "too_close_to_tell": 2}}, "r²SCAN+rVV10 against rev-vdW-DF2": {"on_each_member's_sign": {"agree": 5, "disagree": 0}, "on_each_pair's_order": {"agree": 9, "disagree": 0, "too_close_to_tell": 1}, "mean_difference": 0.016, "mean_absolute_difference_as_percent_of_the_mean_size": 6.8, "mean_absolute_difference_in_changes_between_members_as_percent_of_their_mean_size": 29.2}, "optB88-vdW against rev-vdW-DF2": {"on_each_member's_sign": {"agree": 5, "disagree": 0}, "on_each_pair's_order": {"agree": 8, "disagree": 0, "too_close_to_tell": 2}, "mean_difference": 0.106, "mean_absolute_difference_as_percent_of_the_mean_size": 8.2, "mean_absolute_difference_in_changes_between_members_as_percent_of_their_mean_size": 22.5}, "RPBE against rev-vdW-DF2": {"on_each_member's_sign": {"agree": 5, "disagree": 0}, "on_each_pair's_order": {"agree": 7, "disagree": 1, "too_close_to_tell": 2}, "mean_difference": 0.524, "mean_absolute_difference_as_percent_of_the_mean_size": 40.6, "mean_absolute_difference_in_changes_between_members_as_percent_of_their_mean_size": 39.0}}}]}